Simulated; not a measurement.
{"formula": "Sn5TeSe4", "space_group": "C2/m", "property": "Seebeck coefficient against doping and temperature", "of": {"carriers": "electrons"}, "method": {"name": "Boltzmann equation at a constant relaxation time, on HSE06's bands with spin–orbit coupling, as our own script fitted them to its levels and r²SCAN's", "program": "The DFT code and BoltzTraP2 26.3.1", "known_error": "In our tests on 16 doped crystals with gaps under 1 eV in r²SCAN, it missed 66 measured coefficients by 20 μV/K in the median, and nine in ten by under 70. Our checks add no k-points between the lines that a note describes, so a value can occasionally be off by several times what they show, above all where many bands cross near an edge, as in a supercell."}, "notes": ["Each mass is that of one parabolic band with as many electrons and the same conductivity or Seebeck coefficient. Those are of the electrons alone, and count the undoped crystal's own among them.", "The values without an axis are for grains of all orientations side by side. In so low a symmetry the axes are the conductivity's principal ones, which are found anew at each doping and temperature.", "While one sign of carrier conducts, the coefficient depends on how the relaxation time changes with energy, and not on its length. The second set of values has scattering in proportion to the density of states, which in doped crystals missed measurements by more, nearly always falling short, and sometimes had the wrong sign.", "The highest power factor is sought among the dopings of 10¹⁷ to 10²¹ per cm³ that give the coefficient the carriers' own sign, and leave the Fermi level within 0.5 eV of the gap.", "Doping only moves the Fermi level in the static crystal's bands, which is crude at 10²¹ per cm³. Phonon drag and polarons are left out, and whether the crystal can be so doped or so heated isn't calculated.", "The remaining notes are on the crystal's structure and ground state.", "The ground state's two gaps alone don't show whether spin–orbit coupling has inverted the bands."], "caution": "Some of these results are doubtful; see the notes after them.", "structure": {"cell": {"a": 14.183, "b": 4.281, "c": 10.487, "beta": 119.41}, "sites": [["Sn", "2a", 0, 0, 0], ["Sn", "4i", 0.2036, 0, 0.8088], ["Sn", "4i", 0.3947, 0, 0.6088], ["Te", "2c", 0, 0, 0.5], ["Se", "4i", 0.2032, 0, 0.2926], ["Se", "4i", 0.4067, 0, 0.1067]], "relaxed_in": "r²SCAN+rVV10", "starting_structure": "a calculated one from the Alexandria database"}, "values": {"net_doping_per_cm3": [1e+18, 1e+19, 1e+20, 1e+21], "seebeck_coefficient_microvolt_per_K": {"300 K": [-264, -242, -84, -32], "600 K": [-36, -152, -154, -62], "900 K": [-3, -44, -176, -87]}, "seebeck_coefficient_with_scattering_by_density_of_states_microvolt_per_K": {"300 K": [-104, -191, -44, -6], "600 K": [71, -23, -90, -13], "900 K": [67, 48, -75, -23]}, "seebeck_coefficient_by_axis_microvolt_per_K": {"best conducting": {"300 K": [-267, -235, -80, -34], "600 K": [-42, -153, -148, -64], "900 K": [-4, -44, -171, -89]}, "second": {"300 K": [null, null, -84, -33], "600 K": [null, -158, -155, -64], "900 K": [6, null, -180, -90]}, "third": {"300 K": [-252, -252, -88, -30], "600 K": [null, -144, -158, -57], "900 K": [-12, null, -179, -81]}}, "conductivity_over_relaxation_time_1e18_per_ohm_m_s": {"300 K": [null, 2.5, 20, 110], "600 K": [3.0, 3.6, 17, 110], "900 K": [8.1, 8.2, 16, 100]}, "conductivity_over_relaxation_time_by_axis_1e18_per_ohm_m_s": {"best conducting": {"300 K": [0.47, 2.9, 21, 110], "600 K": [3.2, 3.8, 18, 110], "900 K": [8.4, 8.5, 17, 110]}, "second": {"300 K": [null, null, 19, 110], "600 K": [2.9, 3.5, 17, 110], "900 K": [8.0, 8.0, 16, 100]}, "third": {"300 K": [0.35, 2.2, 18, 110], "600 K": [2.9, 3.3, 16, 100], "900 K": [7.9, 8.0, 16, 98]}}, "undoped_seebeck_coefficient_microvolt_per_K": {"300 K": -66, "600 K": -20, "900 K": 1}, "undoped_seebeck_coefficient_with_scattering_by_density_of_states_microvolt_per_K": {"300 K": null, "600 K": 81, "900 K": 69}, "undoped_seebeck_coefficient_by_axis_microvolt_per_K": {"best conducting": {"300 K": -82, "600 K": -26, "900 K": 0}, "second": {"300 K": null, "600 K": null, "900 K": 11}, "third": {"300 K": null, "600 K": null, "900 K": -7}}, "undoped_conductivity_over_relaxation_time_1e18_per_ohm_m_s": {"300 K": null, "600 K": 3.0, "900 K": 8.1}, "undoped_conductivity_over_relaxation_time_by_axis_1e18_per_ohm_m_s": {"best conducting": {"300 K": 0.34, "600 K": 3.2, "900 K": 8.4}, "second": {"300 K": null, "600 K": 2.9, "900 K": 8.0}, "third": {"300 K": 0.28, "600 K": 2.9, "900 K": 7.9}}, "undoped_carriers_of_each_sign_per_cm3": {"300 K": 6.5e+17, "600 K": 7.5e+18, "900 K": 2.4e+19}, "fermi_level_above_the_conduction_band_bottom_eV": {"300 K": [-0.06, -0.01, 0.09, 0.36], "600 K": [-0.09, -0.06, 0.07, 0.35], "900 K": [-0.11, -0.09, 0.02, 0.33]}, "conductivity_mass_in_electron_masses": {"300 K": [null, 0.11, 0.14, 0.26], "600 K": [0.14, 0.15, 0.17, 0.26], "900 K": [0.18, 0.18, 0.19, 0.28]}, "seebeck_mass_in_electron_masses": {"300 K": [0.66, 0.65, 0.63, 1.1], "600 K": [0.68, 0.68, 0.7, 1.0], "900 K": [0.75, 0.75, 0.78, 1.0]}, "highest_power_factor_over_relaxation_time_1e10_W_per_m_K2_s": {"300 K": null, "600 K": null, "900 K": 81}, "doping_at_that_power_factor_per_cm3": {"300 K": null, "600 K": null, "900 K": 6e+20}, "seebeck_coefficient_at_that_power_factor_microvolt_per_K": {"300 K": null, "600 K": null, "900 K": -108}, "with_a_coefficient_of_at_least_100_microvolt_per_K": {"highest_power_factor_over_relaxation_time_1e10_W_per_m_K2_s": {"600 K": 41}, "doping_at_that_power_factor_per_cm3": {"600 K": 2e+20}, "seebeck_coefficient_at_that_power_factor_microvolt_per_K": {"600 K": -124}}, "gap_of_these_bands_eV": 0.14}, "ground_state": {"method": "r²SCAN+rVV10", "program": "dft", "energy_above_hull_meV_per_atom": 40, "magnetic_order": "none"}, "notes_on_the_results": {"notes": ["The bands are r²SCAN's, corrected by a fit to HSE06's own levels at 53 k-points. Near the edges the fit misses a point that is left out of it by about 7 meV, on average.", "The bands have a gap of 0.14 eV, against a gap of 0.16 eV in r²SCAN with spin–orbit coupling. A narrow gap or an overlap can change much with the method, and these results with it. HSE06 was made self-consistent on a thin k-mesh, which can widen a narrow gap by about 0.05 eV.", "Within 0.3 eV of their bottom, the conduction bands have minima at a point near k = (0.4, 0.48, −0.41) (2 valleys), at a point near k = (1, 0.04, −0.5) (one valley, 0.02 eV higher) and at a point near k = (0.02, 0, −0.42) (one valley, 0.03 eV higher). Here k is in the reciprocal axes of the conventional cell. Valleys with a barrier of under 15 meV between them count as one. Where two bands cross, the interpolation can make the crossing look like a valley.", "The sums count the calculated bands' states within 1.2 eV of the band edges, with BoltzTraP2's limit on the Fermi function's argument (fd._FD_XMAX) set to 60. For the second set, our script finds the mean squared velocity at each energy in bins of 0.005 meV, on up to eight randomly shifted k-meshes.", "BoltzTraP2 interpolated the bands from 3,166 k-points that symmetry leaves distinct, and misses further points near the edges by about 1 meV. The crystal's lattice planes lie up to 9.1 Å apart, so each k-point near a band edge was put on a line of 12 across the zone, at right angles to those planes. As a check, the sums were repeated with lines of half as many, and with a Fourier series that is smoother from one line to the next, and on a coarser mesh of the interpolated bands, each time with other random shifts. That changes the given tables of Seebeck coefficients and conductivities by 5% or less, with a coefficient's size taken as at least 86 μV/K and at most 500. Any that it changes by over 5%, or doesn't give, is null, as is an axis's coefficient wherever its conductivity is. So is any mass or power factor that rests on one, or itself changes by over 10%, or whose best doping isn't settled.", "If the real crystal has a gap, even HSE06 may leave it too narrow or closed, since the structure was relaxed without one, which can move the bonds that set it.", "The undoped crystal's own electrons and holes change the coefficient by 10 μV/K or more up to 10¹⁸ per cm³ at 300 K, up to 10¹⁹ at 600 K and up to 10²⁰ at 900 K, and the second set's often at heavier doping and lower temperature too. Those values hang on the gap, and on giving electrons and holes the same relaxation time.", "The undoped values hang on the gap, and the coefficient above all on the assumption that electrons and holes have the same relaxation time. At 600 K the two sets disagree even in its sign, so the bands alone don't settle it.", "The remaining notes are on the crystal's structure and ground state.", "The ground state's bands, in r²SCAN+rVV10, touch or overlap only slightly, and that functional can close a real gap."]}, "run_times": {"this_property": ["r²SCAN single point, 2 runs (10 atoms): 11 s (36 k-points) and 22 s (144 k-points) on 4 vCPUs (Intel Xeon).", "r²SCAN single point with band energies, 3 runs (10 atoms, 108 k-points): from 9 s (bands at 64 k-points) to 13 s (bands at 141 k-points) on 16 vCPUs, summing to 32 s.", "r²SCAN single point with band energies (10 atoms, 108 k-points, bands at 12 k-points): 20 s on 4 vCPUs (Intel Xeon).", "r²SCAN+SOC single point with band energies, 13 runs (10 atoms, 81 k-points): from 15 s (bands at 11 k-points) to 90 s (bands at 80 k-points) on 16 vCPUs, summing to 7.6 min.", "Gaussian-process model of a hybrid's correction to the bands, 4 runs: 2 s each on 4 vCPUs (Intel Xeon), summing to 8 s.", "HSE06+SOC single point with band energies, 4 runs (10 atoms, 24 k-points, light settings): from 62 s (bands at 9 k-points) to 83 s (bands at 12 k-points) on 32 vCPUs (AMD EPYC), summing to 4.6 min.", "r²SCAN+SOC single point with band energies, 24 runs (10 atoms, 81 k-points): from 29 s to 3.0 min (both of those: bands at 100 k-points) on 16 vCPUs (Intel Xeon), summing to 43 min.", "BoltzTraP2, band interpolation and Boltzmann transport, 3 runs (10 atoms, 8 bands): from 79 s (2,404 irreducible k-points) to 3.2 min (3,166 irreducible k-points) on 16 vCPUs, summing to 7.6 min.", "BoltzTraP2, band interpolation and Boltzmann transport (10 atoms, 8 bands, 3,166 irreducible k-points): 87 s on 4 vCPUs (AMD EPYC).", "BoltzTraP2, band interpolation and search for valleys (10 atoms, 8 bands, 776 irreducible k-points): 14 s on 4 vCPUs (Intel Xeon).", "Together these used 18 vCPU-hours."]}}